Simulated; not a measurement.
{"formula": "SnS2", "space_group": "P-3m1", "property": "how the gap and the moments change with volume and pressure", "method": {"name": "a calculation under pressure, starting from the crystal as relaxed in rVV10", "program": "VASP 6.6.1", "run_in": "rVV10", "as_run": ["VASP calculated the response to pressure, in rVV10."], "in_general": "The crystal is held at 2% less and more volume, or 1% if its gap is narrow, with its shape and atoms relaxed, in the ground state's own method and magnetic order. The gap is that method's own, and not a hybrid's. No slope counts where the two sides differ widely, as when another band edge or spin state takes over. Our DFT code or VASP gives each cell's forces, stress, moments and levels. Our DFT code relaxes the atoms, and our own scripts do so for VASP, whose stress they correct for its cutoff. They also choose the cells and take differences."}, "structure": {"cell": {"a": 3.742, "c": 5.826}, "sites": [["Sn", "1a", 0, 0, 0], ["S", "2d", "1/3", "2/3", 0.2558]], "relaxed_in": "rVV10", "starting_structure": "a measured one from the Crystallography Open Database"}, "values": {"gap's_slope_with_the_logarithm_of_the_volume_in_eV": 3.33, "gap's_slope_with_pressure_in_meV_per_GPa": -111.4, "least_direct_gap's_slope_with_the_logarithm_of_the_volume_in_eV": 2.42, "growth_of_the_moments_for_1%_more_volume_in_%": null, "bulk_modulus_under_hydrostatic_pressure_in_GPa": 30}, "notes_on_the_results": {"notes": ["VASP calculated the response to pressure, in rVV10.", "Under pressure: with 2% less and more volume (steps of 0.02 in ln V), and the shape and atoms relaxed, the pressure changes by +0.66 and −0.53 GPa, which is a bulk modulus of 29.9 GPa. Each 1% of volume changes a by 0.11% and c by 0.79%.", "The rVV10 gap changes by −66 meV when squeezed and by +67 meV when stretched, so dE/d ln V is 3.33 eV and dE/dP is −111.4 meV per GPa.", "The least direct gap changes by −48 meV when squeezed and by +49 meV when stretched, so its dE/d ln V is 2.42 eV and its dE/dP is −80.8 meV per GPa."]}, "run_times": {"this_calculation": ["The learned potential PET-OMat, finite-difference Hessian to precondition DFT's relaxation, 5 runs (3 atoms): 8 to 9 s each on 4 vCPUs (AMD EPYC), summing to 41 s.", "VASP, rVV10 relaxation in a fixed cell, 5 runs (3 atoms, 700 k-points): from 25 s (1 step) to 56 s (3 steps) on 16 vCPUs, summing to 3.0 min.", "VASP, rVV10 single point with band energies, 3 runs (3 atoms): from 20 s (144 k-points, bands at 41 k-points) to 22 s (450 k-points, bands at 42 k-points) on 16 vCPUs (AMD EPYC), summing to 63 s.", "Together these used 68 vCPU-minutes."]}}